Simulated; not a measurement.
{"formula": "Mo2NiRh6", "space_group": "C2/m", "property": "orbital make-up of the electronic states", "method": {"name": "r²SCAN, with Löwdin's projections of the states", "program": "our DFT code", "known_error": "In our tests on 61 crystals, our DFT code and VASP agreed within 0.05 eV on a centre and 1 point on a share nine times in ten, but another choice of orbitals often changes a share by 10 to 60% of itself, and typically moves a centre by 0.1 eV, or by 0.3 for an early metal's d and 0.7 for a metal's p."}, "notes": ["Our DFT code projects the states on free atoms' orbitals, made orthogonal by Löwdin's method, and our own script averages over energy, so counts and shares are approximate.", "A shell's centre is the mean energy of the middle 80% of its filled states, over all its element's atoms, and its marks are the means around their 10% and 90% points. Its count includes its share of the bonds, so a formally empty shell has one too.", "Energies are from the Fermi level, and states are counted down to −12 eV, or −17 for Mo 4d. A shell may have gaps between its marks, so its centre is a mean and needn't be a level. Weight in a distant band can pull a mark far out, and the centre too.", "Densities of states are of both spins, and are converged to about 5%, except beside narrow peaks and in dips. Those at the Fermi level are averaged over about 0.1 eV, so beside a steep edge they take in its tail.", "The rest of the states lies in shells that aren't named, such as most elements' outer s, or in no orbital, as between the atoms. Most metals' empty p shells aren't projected on, so their neighbours' counts and shares take in part of that weight."], "values": {"filled_shells": {"Mo 4d": {"electrons_per_atom": 5.1, "centre_eV": -3.15, "lower_mark_eV": -5.5, "upper_mark_eV": -0.7}, "Ni 3d": {"electrons_per_atom": 8.8, "centre_eV": -1.82, "lower_mark_eV": -3.9, "upper_mark_eV": -0.5}, "Rh 4d": {"electrons_per_atom": 8.2, "centre_eV": -3.12, "lower_mark_eV": -5.4, "upper_mark_eV": -0.8}}, "states_at_the_fermi_level_per_eV_per_atom": 0.95, "mean_states_per_eV_per_atom_in_ranges_from_the_fermi_level": {"−1.5 to 0 eV": 1.27, "−0.3 to 0 eV": 1.08, "0 to 0.3 eV": 0.9, "0 to 1.5 eV": 0.86}, "shares_at_the_fermi_level_percent": {"Rh 4d": 57, "Mo 4d": 20, "Ni 3d": 14, "the rest": 8}, "states_at_the_fermi_level_per_eV_per_atom_of_its_element": {"Mo 4d": 0.87, "Ni 3d": 1.22, "Rh 4d": 0.82}}, "structure": {"cell": {"a": 8.437, "b": 3.827, "c": 8.016, "beta": 107.52}, "sites": [["Mo", "4i", 0.3308, 0, 0.7799], ["Ni", "2a", 0, 0, 0], ["Rh", "4i", 0.0001, 0, 0.6739], ["Rh", "4i", 0.3328, 0, 0.4459], ["Rh", "4i", 0.3364, 0, 0.1069]], "relaxed_in": "r²SCAN", "starting_structure": "a calculated one from the Alexandria database"}, "ground_state": {"method": "r²SCAN", "program": "our DFT code", "energy_above_hull_meV_per_atom": 77, "magnetic_order": "none"}, "notes_on_the_results": {"notes": ["Within 1.5 eV of the Fermi level the density of states, per eV and atom and averaged over about 0.1 eV, is highest (1.71) at −1.15 eV. Within 1.5 eV of the Fermi level it is lowest (0.66) at +1.05 eV."]}, "run_times": {"this_property": ["Our DFT code, r²SCAN single point with density of states (9 atoms, 500 k-points, 3,249-point k-mesh for the density of states): 54 s on 16 vCPUs (Intel Xeon)."]}}